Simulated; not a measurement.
{"formula": "Pd4Pt4Sn", "space_group": "I4/mmm", "property": "orbital make-up of the electronic states", "method": {"name": "r²SCAN, with Löwdin's projections of the states", "program": "our DFT code", "known_error": "In our tests on 61 crystals, our DFT code and VASP agreed within 0.05 eV on a centre and 1 point on a share nine times in ten, but another choice of orbitals often changes a share by 10 to 60% of itself, and typically moves a centre by 0.1 eV, or by 0.3 for an early metal's d and 0.7 for a metal's p."}, "notes": ["Our DFT code projects the states on free atoms' orbitals, made orthogonal by Löwdin's method, and our own script averages over energy, so counts and shares are approximate.", "A shell's centre is the mean energy of the middle 80% of its filled states, over all its element's atoms, and its marks are the means around their 10% and 90% points. Its count includes its share of the bonds, so a formally empty shell has one too.", "Energies are from the Fermi level, and states are counted down to −12 eV, or −17 for Sn 5s and Sn 5p. A shell may have gaps between its marks, so its centre is a mean and needn't be a level. Weight in a distant band can pull a mark far out, and the centre too.", "Densities of states are of both spins, and are converged to about 5%, except beside narrow peaks and in dips. Those at the Fermi level are averaged over about 0.1 eV, so beside a steep edge they take in its tail.", "The rest of the states lies in shells that aren't named, such as most elements' outer s, or in no orbital, as between the atoms. Most metals' empty p shells aren't projected on, so their neighbours' counts and shares take in part of that weight.", "These states are calculated without spin–orbit coupling, which would split Pt 5d and Sn 5p."], "values": {"filled_shells": {"Pd 4d": {"electrons_per_atom": 9.3, "centre_eV": -2.82, "lower_mark_eV": -5.1, "upper_mark_eV": -0.7}, "Pt 5d": {"electrons_per_atom": 9.0, "centre_eV": -3.07, "lower_mark_eV": -5.5, "upper_mark_eV": -0.6}, "Sn 5s": {"electrons_per_atom": 1.3, "centre_eV": -8.53, "lower_mark_eV": -9.9, "upper_mark_eV": -2.6}, "Sn 5p": {"electrons_per_atom": 2.5, "centre_eV": -4.58, "lower_mark_eV": -6.5, "upper_mark_eV": -1.6}}, "states_at_the_fermi_level_per_eV_per_atom": 1.02, "mean_states_per_eV_per_atom_in_ranges_from_the_fermi_level": {"−1.5 to 0 eV": 1.39, "−0.3 to 0 eV": 1.14, "0 to 0.3 eV": 0.73, "0 to 1.5 eV": 0.41}, "shares_at_the_fermi_level_percent": {"Pt 5d": 50, "Pd 4d": 39, "Sn 5s": 2, "Sn 5p": 2, "the rest": 7}, "states_at_the_fermi_level_per_eV_per_atom_of_its_element": {"Pd 4d": 0.9, "Pt 5d": 1.15, "Sn 5s": 0.17, "Sn 5p": 0.16}}, "structure": {"cell": {"a": 8.402, "c": 3.945}, "sites": [["Pd", "8h", 0.3338, 0.3338, 0], ["Pt", "8i", 0.3346, 0, 0], ["Sn", "2a", 0, 0, 0]], "relaxed_in": "r²SCAN", "starting_structure": "a calculated one from the Alexandria database"}, "ground_state": {"method": "r²SCAN", "program": "our DFT code", "energy_above_hull_meV_per_atom": 0, "magnetic_order": "none"}, "notes_on_the_results": {"notes": ["Within 1.5 eV of the Fermi level the density of states, per eV and atom and averaged over about 0.1 eV, is highest (2.07) at −0.95 eV. Within 1.5 eV of the Fermi level it is lowest (0.25) at +1.30 eV."]}, "run_times": {"this_property": ["Our DFT code, r²SCAN single point with density of states (9 atoms, 10×10×10 k-mesh, 18×18×18 k-mesh for the density of states): 38 s on 16 vCPUs (AMD EPYC)."]}}